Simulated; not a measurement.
{"formula": "TbMgNi", "space_group": "Cmcm", "property": "electric field gradients and quadrupole couplings", "method": {"name": "r²SCAN", "program": "our DFT code", "known_error": "In our tests on 74 crystals, 83 quadrupole couplings of various elements lay typically 10% from the measured ones, and within 25% four times in five, though small ones can be far off."}, "notes": ["The gradients are for atoms at rest. Vzz is the tensor's principal value of largest size. A coupling is the size of eQVzz/h, for the isotope's tabulated quadrupole moment Q (Stone, IAEA, INDC(NDS)-0833, 2021).", "The gradient at Ni is less sure than the known error says. In our repeats of gradients over 0.3 × 10²¹ V/m² that passed our other checks, our DFT code's and VASP's sizes differed by over a quarter at 17 of 48 sites of Ni and 12 of 44 of Ir, against 4% of all others.", "In our tests on five metals of lanthanides with 4f in the core, each relaxed in both codes, our DFT code's and VASP's gradients at atoms other than the lanthanide and Pt differed by up to a quarter, and small ones and their asymmetries by more.", "Any hyperfine field from the 4f moments of Tb is left out.", "The remaining notes are on the crystal's structure and ground state.", "Tb is calculated as trivalent, with its 4f electrons held in the core, so their moment and levels are left out. Its PAW file is pslibrary's, regenerated with an added f projector that was set by agreement with VASP."], "caution": "Some of these results are doubtful; see the notes after them.", "structure": {"cell": {"a": 3.638, "b": 17.719, "c": 3.937}, "sites": [["Tb", "4c", 0, 0.0868, 0.25], ["Mg", "4c", 0, 0.2966, 0.25], ["Ni", "4c", 0, 0.4577, 0.25]], "relaxed_in": "r²SCAN", "starting_structure": "a calculated one from the Materials Project"}, "values": {"sites": {"Tb": {"Vzz_1e21_V_per_m2": null}, "Mg": {"Vzz_1e21_V_per_m2": -1.15, "asymmetry": 0.25, "Vzz_axis": "along b (towards a neighbouring Ni)", "isotope": "25Mg", "quadrupole_coupling_size_MHz": 5.53, "highest_NQR_line_MHz": 1.64}, "Ni": {"Vzz_1e21_V_per_m2": 5.84, "asymmetry": 0.43, "isotope": "61Ni", "quadrupole_coupling_size_MHz": 22.9, "highest_NQR_line_MHz": 11.8}}}, "ground_state": {"method": "r²SCAN", "program": "our DFT code", "energy_above_hull_meV_per_atom": 0, "magnetic_order_without_4f_moments": "none"}, "notes_on_the_results": {"notes": ["In 10²¹ V/m², Vzz comes out as +3.67 (asymmetry 0.18) at Tb. That isn't given as a value, since the 4f electrons are frozen as a round shell, which leaves out their own gradient.", "At Ni, a coarser mesh of k-points may change the gradient by up to a quarter, or by 0.04 × 10²¹ V/m² where it is small.", "The remaining notes are on the crystal's structure and ground state.", "Learned potentials relaxed some other structures of this formula and put them higher, and DFT didn't calculate them, so one may still be lower."]}, "run_times": {"this_property": ["Our DFT code, r²SCAN single point with electric field gradients (6 atoms, 3,250 k-points): 17 s on 16 vCPUs (AMD EPYC).", "Our DFT code, r²SCAN single point with electric field gradients (6 atoms, 1,512 k-points): 38 s on 4 vCPUs (AMD EPYC).", "Together these used 7.1 vCPU-minutes."]}}